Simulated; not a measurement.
{"formula": "BaLa3Ti4O12", "space_group": "P1", "property": "band gap", "method": {"name": "HSE06, without phonons or spin–orbit coupling", "program": "dft", "known_error": "In our tests on seven magnetic oxides of Ti or V, HSE06's gap was 0.9 to 2.2 eV wider than the measured one."}, "notes": ["Those differ slightly, which adds to the error of any difference between the runs, and can by itself fail a check.", "Whether the gap is direct is left open, since the calculated cell is nearly 2 copies of a smaller one, whose bands it folds together.", "HSE06 can hold up moments and open a false gap in a compound that is really a metal, as many with one d electron or a mixed valence are.", "The remaining notes are on the crystal's structure and ground state.", "r²SCAN+U can choose the wrong magnetic order, or give one to a crystal that really has none.", "A U can give moments to a compound with one d electron that really has none, as it does the metal SrVO₃, and VO₂, whose ions really pair.", "With a U, an order of the d orbitals can distort a crystal far more than it really does."], "caution": "The crystal's structure or ground state is in some doubt; see the notes after the results.", "structure": {"cell": {"a": 5.632, "b": 5.664, "c": 7.943, "alpha": 90.22, "beta": 90.21, "gamma": 90.01}, "sites": [["Ba", "1a", 0, 0, 0], ["La", "1a", 0.0511, 0.9886, 0.4999], ["La", "1a", 0.4871, 0.4896, 0.9994], ["La", "1a", 0.5442, 0.4955, 0.4985], ["Ti", "1a", 0.0166, 0.4933, 0.7481], ["Ti", "1a", 0.0167, 0.4937, 0.2511], ["Ti", "1a", 0.5201, 0.997, 0.2507], ["Ti", "1a", 0.5206, 0.9965, 0.7476], ["O", "1a", 0.0408, 0.538, 0.0088], ["O", "1a", 0.2392, 0.2307, 0.7643], ["O", "1a", 0.2453, 0.2374, 0.2334], ["O", "1a", 0.2869, 0.7164, 0.2985], ["O", "1a", 0.304, 0.7232, 0.7077], ["O", "1a", 0.5096, 0.9197, 0.0072], ["O", "1a", 0.5237, 0.0646, 0.4945], ["O", "1a", 0.7183, 0.2849, 0.7826], ["O", "1a", 0.7317, 0.2929, 0.2143], ["O", "1a", 0.8015, 0.7631, 0.2942], ["O", "1a", 0.8051, 0.7696, 0.7083], ["O", "1a", 0.9919, 0.4163, 0.4934]], "relaxed_in": "r²SCAN+U (U = 1.4 eV on Ti)", "starting_structure": "a guess, made by putting other elements into another crystal's structure, and relaxing or resizing it with learned potentials"}, "values": {"band_gap_eV": 1.4, "gap_type": null, "least_direct_gap_eV": null, "sizes_of_the_largest_moments_within_atomic_spheres_μB": {"Ti": 0.66}}, "ground_state": {"method": "r²SCAN+U", "program": "dft", "energy_above_hull_meV_per_atom": 6, "band_gap_eV": 0.75, "magnetic_order": "ferromagnetic", "kind_of_order_is_decided_in_this_method": false}, "notes_on_the_results": {"notes": ["The remaining notes are on the crystal's structure and ground state.", "The crystal's relaxation began in space group Pm with 20 atoms in the primitive cell, and didn't keep that symmetry.", "The magnetic order is undecided, since the lowest states are too close to rank with confidence."]}, "run_times": {"this_property": ["HSE06 single point with band energies (20 atoms, 36 k-points, bands at 10 k-points, spin-polarised): 3.0 min on 16 vCPUs (Intel Xeon).", "PBEsol+U single point (20 atoms, 12 k-points, spin-polarised): 34 s on 4 vCPUs (Intel Xeon).", "PBEsol+U single point (20 atoms, 12 k-points, spin-polarised): 15 s on 16 vCPUs (Intel Xeon).", "PBEsol+U search for the lowest filling of the orbitals (20 atoms, 12 k-points, spin-polarised, light settings): 2.9 min on 4 vCPUs (Intel Xeon).", "HSE06 single point with band energies (20 atoms, 36 k-points, bands at 10 k-points, spin-polarised): 14 min on 16 vCPUs (Intel Xeon).", "Together these used 4.8 vCPU-hours."]}}